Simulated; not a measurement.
{"formula": "NbV2O6", "space_group": "P1", "property": "lattice thermal conductivity", "of": {"temperature_K": 300}, "method": {"name": "the phonons' Boltzmann equation with three-phonon, four-phonon and isotope scattering but none by spins, and wave-like tunnelling between branches, on forces from r²SCAN+U", "program": "The DFT code, phono3py 4.13 and FourPhonon 1.3, with our own scripts for the force constants", "known_error": "In our test of r²SCAN near 300 K on 44 crystals that are bonded in three dimensions, it lay typically 13% above single crystals' measured values and 50% above polycrystals', and one in ten was off by a factor of 2. None of those was a metal or a magnet, or held hydrogen."}, "notes": ["Nb and V are ordered here on sites with like surroundings, over which a real sample may mix them at random. The conductivity is the ordered model's. Scattering by disorder is left out, so the disordered alloy's may be several times lower, above all where it mixes unlike masses.", "The conductivity is a mean over directions, for the perfect lattice as it is at 0 K, whether or not that survives to this temperature.", "The force constants were fitted to the forces in 142 randomly displaced supercells, with Born charges found by perturbation theory with PBEsol+U, on the crystal as relaxed in that, with a U of 2.4 eV on V.", "The forces are those of the antiferromagnetic state that was calculated, at 0 K. Heat that the spins carry is left out, and so is their scattering of phonons. That scattering would lower the lattice's part, above all where the spins are disordered. In our test at 300 K, MnF₂, MnO and MnTe, and NiO and Fe₂O₃ with a U, came out at 0.7 to 1.4 times their measured conductivities, but Cr₂O₃ at 3.4 times.", "The strongest bonds set the cubic forces' share, which says little of a loosely held atom.", "The carriers' medians are weighted by the heat that each mode carries, and that of the free path needn't be the product of the other two. These medians follow whichever modes still carry the heat, so more scattering can raise them.", "Branches are counted from the lowest at each wavevector.", "The phonons' mesh has 1,053 wavevectors, and a listed mode's share of the heat is that of all its equivalent wavevectors together. The modes nearest Γ also stand for the longer waves that the mesh misses, so their shares, and those of the lowest frequencies, depend on the mesh.", "Tunnelling between branches is in the conductivity, and is left out of the shares of the heat and of the medians.", "An element's sites are numbered in the order in which the structure lists them.", "The heat capacity and the diffusivity too are the vibrations' alone.", "Wavevectors q are in the reciprocal axes of the conventional cell.", "The remaining notes are on the crystal's structure and ground state.", "In our tests on oxides, the gap in r²SCAN with a U missed measured ones by 0.5 eV on average, and was about as often too wide as too narrow.", "r²SCAN+U can choose the wrong magnetic order, or give one to a crystal that really has none."], "structure": {"cell": {"a": 3.711, "b": 5.093, "c": 6.162, "alpha": 67.98, "beta": 78.98, "gamma": 73.45}, "sites": [["Nb", "1a", 0, 0, 0], ["V", "1a", 0.3406, 0.2133, 0.3736], ["V", "1a", 0.9688, 0.6927, 0.5639], ["O", "1a", 0.1274, 0.277, 0.6838], ["O", "1a", 0.1777, 0.6304, 0.2644], ["O", "1a", 0.4741, 0.1386, 0.0553], ["O", "1a", 0.4928, 0.7565, 0.5475], ["O", "1a", 0.892, 0.1128, 0.3434], ["O", "1a", 0.9295, 0.7655, 0.857]], "relaxed_in": "r²SCAN+U (U = 1 eV on V)", "starting_structure": "a calculated one from the Alexandria database"}, "values": {"conductivity_W_per_m_K": 8.9, "conductivity_by_axis_W_per_m_K": {"a": 9.6, "b": 8.3, "c": 9.1}, "principal_conductivities_W_per_m_K": [7.8, 9.1, 9.6], "isotopically_pure_conductivity_W_per_m_K": 8.9, "conductivity_in_100_nm_grains_W_per_m_K": 5.8, "conductivity_by_axis_within_one_100_nm_grain_W_per_m_K": {"a": 6.6, "b": 5.0, "c": 6.0}, "frequency_below_which_heat_is_carried_in_100_nm_grains_cm-1": {"50%": 101, "90%": 299}, "percent_of_heat_by_the_lowest_three_branches_in_100_nm_grains": 73, "lattice_thermal_diffusivity_mm2_per_s": 3.3, "isochoric_heat_capacity_MJ_per_m3_K": 2.66, "heat_carriers": {"median_free_path_nm": 40, "median_speed_km_per_s": 3.7, "median_lifetime_ps": 9.8, "percent_of_heat_capacity_that_carries_half_the_heat": 0.91}, "frequency_below_which_heat_is_carried_cm-1": {"50%": 76, "90%": 230}, "percent_of_heat_by_frequency_cm-1": {"0 to 50": 26, "50 to 100": 38, "100 to 150": 18, "150 to 200": 6, "200 to 250": 4, "250 to 300": 2, "300 to 350": 2, "over 350": 4}, "percent_of_heat_by_branch": {"1": 35, "2": 26, "3": 22, "4": 3, "5": 3, "6": 1, "7 to 27": 11}, "modes_that_carry_the_most_heat": [{"branch": 1, "at": "q = (0, 1/9, 0)", "equivalent_wavevectors": 2, "frequency_cm-1": 22, "speed_km_per_s": 3.0, "lifetime_ps": 150, "percent_of_heat": 2.3}, {"branch": 1, "at": "q = (1/13, 0, 0)", "equivalent_wavevectors": 2, "frequency_cm-1": 23, "speed_km_per_s": 3.7, "lifetime_ps": 100, "percent_of_heat": 2.3}, {"branch": 1, "at": "q = (0, 0, 1/9)", "equivalent_wavevectors": 2, "frequency_cm-1": 25, "speed_km_per_s": 4.0, "lifetime_ps": 98, "percent_of_heat": 2.2}, {"branch": 2, "at": "q = (1/13, 0, 0)", "equivalent_wavevectors": 2, "frequency_cm-1": 31, "speed_km_per_s": 4.1, "lifetime_ps": 71, "percent_of_heat": 2.0}, {"branch": 2, "at": "q = (0, 1/9, 0)", "equivalent_wavevectors": 2, "frequency_cm-1": 34, "speed_km_per_s": 4.2, "lifetime_ps": 66, "percent_of_heat": 1.9}, {"branch": 3, "at": "q = (0, 1/9, 0)", "equivalent_wavevectors": 2, "frequency_cm-1": 55, "speed_km_per_s": 6.7, "lifetime_ps": 22, "percent_of_heat": 1.7}, {"branch": 1, "at": "q = (0, 1/9, 1/9)", "equivalent_wavevectors": 2, "frequency_cm-1": 28, "speed_km_per_s": 3.7, "lifetime_ps": 66, "percent_of_heat": 1.5}, {"branch": 1, "at": "q = (1/13, 1/9, 1/9)", "equivalent_wavevectors": 2, "frequency_cm-1": 29, "speed_km_per_s": 3.6, "lifetime_ps": 68, "percent_of_heat": 1.5}], "heat_capacity_weighted_anharmonic_linewidth_percent_of_frequency": 1.7, "cubic_forces_at_classical_thermal_displacements_percent_of_harmonic": 14, "four_phonon_percent_of_heat_carrying_phonons_scattering": 3, "tunnelling_percent_of_conductivity": 4}, "ground_state": {"method": "r²SCAN+U", "program": "dft", "energy_above_hull_meV_per_atom": 69, "magnetic_order": "antiferromagnetic"}, "notes_on_the_results": {"notes": ["The direction of the lowest principal value lies 14° from the normal to a and c.", "The conductivity would be 3% higher without four-phonon scattering, and unchanged in the relaxation-time approximation.", "Our own correction for the longest sound waves, which phono3py's mesh samples poorly, gives 14% of the conductivity.", "The grains' walls are taken to scatter every phonon. The conductivity in grains includes 0.32 W/(m K) of tunnelling, which was calculated again with the walls' scattering added to the modes' widths. The values by axis within one grain include tunnelling.", "Tunnelling isn't calculated again for the mean values without four-phonon scattering and with one isotope of each element, but is held at 0.32 W/(m K).", "By the fitted force constants, the lowest optical mode at Γ is 177 cm⁻¹, with 45% of its kinetic energy on V (33% on V1 and 12% on V2), 37% on O (17% on O6) and 18% on Nb; and the lowest mode of the waves that double the cell, at q = (0, 1/2, 0), is 78 cm⁻¹, moving the atoms mostly along a, with 44% of its kinetic energy on Nb, 28% on O and 28% on V (14% on V2 and 13% on V1). A mode can be low because its atoms are heavy, so these shares needn't show which atom is held most loosely.", "A separate calculation of its harmonic spectrum, by frozen waves, found no imaginary mode at its own wavevectors."]}, "run_times": {"this_property": ["Drawing of randomly displaced supercells: 4 s on 4 vCPUs (AMD EPYC).", "r²SCAN+U single point, 146 runs (spin-polarised): from 17 s (54 atoms, 9 k-points) to 5.6 min (90 atoms, 9 k-points) on 16 vCPUs, summing to 2.5 h.", "PBEsol+U single point, 4 runs (18 atoms, spin-polarised): from 15 s (36 k-points, light settings) to 23 s (48 k-points) on 4 vCPUs (AMD EPYC), summing to 75 s.", "PBEsol+U single point (18 atoms, 210 k-points, spin-polarised): 27 s on 16 vCPUs (AMD EPYC).", "PBEsol+U search for the lowest filling of the orbitals, 2 runs (18 atoms, 12 k-points, spin-polarised, light settings): 7 to 21 s each on 4 vCPUs (AMD EPYC).", "PBEsol+U relaxation (18 atoms, 48 k-points, spin-polarised, 7 steps): 26 s on 16 vCPUs (AMD EPYC).", "PBEsol+U single point with band energies, 3 runs (18 atoms, 210 k-points, spin-polarised): from 29 s (bands at 15 k-points) to 51 s (bands at 185 k-points) on 16 vCPUs (AMD EPYC), summing to 1.9 min.", "PBEsol+U DFPT permittivity and Born charges with their ground state (18 atoms, 120 k-points, further k-points of its own for the field's response, spin-polarised): 59 s on 16 vCPUs (AMD EPYC).", "phono3py and FourPhonon, phonon Boltzmann transport with three-phonon scattering and randomly sampled four-phonon processes, after a fit of force constants to given forces (9 atoms, 1,053 three-phonon q-points): 13 min on 16 vCPUs (AMD EPYC).", "Together these used 44 vCPU-hours."]}}